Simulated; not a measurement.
{"formula": "AcFeTeO6", "space_group": "P-31c", "property": "electric field gradients and quadrupole couplings", "method": {"name": "r²SCAN+U (U = 2.5 eV on Fe)", "program": "dft", "known_error": "In our tests on 74 crystals, none a known magnet or with a U, 83 quadrupole couplings lay typically 10% from the measured ones, but small ones can be far off, and in four salts with nearly degenerate d orbitals Fe's Mössbauer splittings were mostly 1.6 to 3 times too large."}, "notes": ["The gradients are for atoms at rest. Vzz is the tensor's principal value of largest size. A coupling is the size of eQVzz/h, for the isotope's tabulated quadrupole moment Q (Stone, IAEA, INDC(NDS)-0833, 2021).", "Spin–orbit coupling is left out, which can move the gradients at and beside Te. In our tests it moved some heavy elements' by next to nothing, and Bi's in Bi₂Se₃ by over half.", "We haven't compared a gradient at Ac with measurement, so the known error doesn't cover it.", "The gradients are those of the magnetic state, whose order, uneven filling of the orbitals or slight distortion can give a site a gradient or an asymmetry that the structure's symmetry forbids. Where it makes a site's atoms differ, the largest is given. An NQR line leaves out the hyperfine field of that order, which would split it.", "The remaining notes are on the crystal's structure and ground state.", "In our tests on oxides, the gap in r²SCAN with a U missed measured ones by 0.5 eV on average, and was about as often too wide as too narrow.", "r²SCAN+U can choose the wrong magnetic order, or give one to a crystal that really has none."], "values": {"sites": {"Fe": {"Vzz_1e21_V_per_m2": 2.01, "asymmetry": 0.01}, "Ac": {"Vzz_1e21_V_per_m2": -23.2, "asymmetry": 0.0}, "Te": {"Vzz_1e21_V_per_m2": 0.84, "asymmetry": 0.0}, "O": {"Vzz_1e21_V_per_m2": 9.51, "asymmetry": 0.37, "Vzz_axis": "towards a neighbouring Te", "isotope": "17O", "quadrupole_coupling_size_MHz": 5.88, "highest_NQR_line_MHz": 1.72}}}, "structure": {"cell": {"a": 5.25, "c": 10.739}, "sites": [["Fe", "2c", "1/3", "2/3", 0.25], ["Ac", "2b", 0, 0, 0], ["Te", "2d", "2/3", "1/3", 0.25], ["O", "12i", 0.0143, 0.3852, 0.6477]], "relaxed_in": "r²SCAN+U (U = 2.5 eV on Fe)", "starting_structure": "a guess, made by putting other elements into another crystal's structure, and relaxing or resizing it with learned potentials"}, "ground_state": {"method": "r²SCAN+U", "program": "dft", "energy_above_hull_meV_per_atom": 0, "magnetic_order": "antiferromagnetic"}, "notes_on_the_results": {"notes": ["By Löwdin's projections, O's p orbital along the axis of Vzz holds 1.52 electrons, and the two across it 1.77 each on average. These counts move charge from anions to cations, so they compare only between sites with like neighbours, and to about 0.03 electron. In our tests such counts followed large changes of a gradient, but not always those of about 10%."]}, "run_times": {"this_property": ["r²SCAN+U single point with electric field gradients (36 atoms, 96 k-points, spin-polarised): 64 s on 16 vCPUs (AMD EPYC).", "r²SCAN+U single point (36 atoms, 96 k-points, spin-polarised): 94 s on 16 vCPUs (AMD EPYC).", "Together these used 42 vCPU-minutes."]}}